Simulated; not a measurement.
{"formula": "TiSe3", "space_group": "P2_1/m", "property": "one free layer's structure and bands, and the energy to peel it off the crystal", "method": {"name": "r²SCAN+rVV10, with HSE06 for the gap that is marked so", "program": "dft", "known_error": "In our tests its exfoliation energies lay within the wide scatter of measurements for three crystals and 35% under the one measurement for a fourth, the gaps of 11 monolayers were on average a fifth narrower than tunnelling spectra give on a substrate (which itself narrows them), and the ionisation energies of three dichalcogenides were within 0.15 eV of the usual values on a substrate, so that with the narrow gaps their affinities came out 0.4 to 0.6 eV too large, while wide-gap BN's ionisation energy was 1.5 eV too small. Those tests were all without HSE06."}, "notes": ["The layer's values leave out spin–orbit coupling.", "The shortest contact between the crystal's layers is Se–Se.", "The layer was relaxed with about 14 Å of vacuum between its images, keeping its symmetry, and wasn't tested for distortions or unstable vibrations. Its cell is converged to about 0.3% by its stress, with any steps made between relaxations in fixed cells.", "The space group and the ground state are the bulk crystal's, as are the sizes of the errors in the later notes, though their warnings about the method hold for the layer too."], "caution": "Some of these results are doubtful; see the notes after them.", "values": {"exfoliation_energy_meV_per_Å2": 22.0, "exfoliation_energy_meV_per_atom": 52, "layer_band_gap_eV": 0.25, "layer_gap_is_direct": true, "layer_valence_top_at": "Γ", "layer_conduction_bottom_at": "Γ", "layer_band_gap_hse06_eV": 0.66, "layer_ionisation_energy_eV": 5.08, "layer_electron_affinity_eV": 4.83, "layer_magnetic_order": "none", "layer_thickness_between_outermost_nuclei_Å": 5.96, "layer_strain_when_freed_percent": {"least": -0.1, "greatest": 0.3}, "layer_spacing_in_the_crystal_Å": 9.19, "shortest_contact_between_layers_Å": 3.87}, "structure": {"free_layer": {"layer_group_in_its_standard_setting": "pmmn", "cell": {"a": 3.55, "b": 5.342, "gamma": 90.0}, "columns": ["element", "x", "y", "height_Å"], "atoms": [["Ti", 0.75, 0.25, -1.429], ["Ti", 0.25, 0.75, 1.429], ["Se", 0.25, 0.0332, -2.981], ["Se", 0.25, 0.4668, -2.981], ["Se", 0.75, 0.75, -0.455], ["Se", 0.25, 0.25, 0.455], ["Se", 0.75, 0.5332, 2.981], ["Se", 0.75, 0.9668, 2.981]], "relaxed_in": "r²SCAN+rVV10"}, "bulk_crystal": {"cell": {"a": 5.328, "b": 3.551, "c": 9.279, "beta": 97.82}, "sites": [["Ti", "2e", 0.2144, 0.25, 0.3443], ["Se", "2e", 0.0465, 0.25, 0.8203], ["Se", "2e", 0.6132, 0.25, 0.8277], ["Se", "2e", 0.7371, 0.25, 0.4504]], "relaxed_in": "r²SCAN+rVV10", "starting_structure": "a calculated one from the Alexandria database"}}, "ground_state": {"method": "r²SCAN+rVV10", "program": "dft", "energy_above_hull_meV_per_atom": 11, "magnetic_order": "none"}, "notes_on_the_results": {"notes": ["Where the edges lie is less sure than the gap, since other valleys may come close.", "In HSE06, by the DFT code, at the same positions and without spin–orbit coupling, the layer's gap is 0.66 eV, direct or nearly so. The crystal's gap in HSE06 is 0.51 eV.", "The remaining notes are on the crystal's structure and ground state.", "In r²SCAN+rVV10, a gap as narrow as this crystal's is often half the real one, or less."]}, "run_times": {"this_property": ["r²SCAN+rVV10 single point, 8 runs (8 atoms): from 19 s (54 k-points, cell with vacuum) to 91 s (54 k-points, spin-polarised, cell with vacuum) on 4 vCPUs, summing to 5.8 min.", "r²SCAN+rVV10 single point (8 atoms, 216 k-points): 7 s on 16 vCPUs (AMD EPYC).", "r²SCAN+rVV10 relaxation in a fixed cell, 4 runs (8 atoms, 54 k-points, cell with vacuum): from 17 s (3 steps) to 46 s (7 steps) on 16 vCPUs (AMD EPYC), summing to 2.1 min.", "r²SCAN+rVV10 single point with band energies (8 atoms, 54 k-points, bands at 93 k-points, cell with vacuum): 11 s on 16 vCPUs (AMD EPYC).", "r²SCAN+rVV10 single point with band energies (8 atoms, 54 k-points, bands at 22 k-points, cell with vacuum): 42 s on 4 vCPUs (Intel Xeon).", "HSE06 single point with band energies, 2 runs (8 atoms, 50 k-points): 91 s (bands at 3 k-points) and 98 s (bands at 5 k-points) on 32 vCPUs (Intel Xeon).", "HSE06 single point with band energies, 2 runs (8 atoms, 80 k-points): 55 s (bands at 3 k-points) and 2.1 min (bands at 5 k-points) on 16 vCPUs.", "HSE06 single point (8 atoms, 50 k-points): 52 s on 32 vCPUs (Intel Xeon).", "HSE06 single point (8 atoms, 80 k-points): 54 s on 16 vCPUs (AMD EPYC).", "Together these used 4.3 vCPU-hours."]}}